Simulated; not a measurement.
{"formula": "KAg5S3", "space_group": "P-62c", "property": "point defect", "of": {"defect": "S vacancy", "site": ["S", "6h", 0.0895, 0.8728, 0.25]}, "method": {"name": "r²SCAN supercell at one k-point, searched from several starting structures in PBEsol, corrected for its size, and set against HSE06's band edges", "program": "VASP 6.6.1, with our DFT code for the band edges and the permittivity, and pydefect 0.10.1 for the correction", "known_error": "Seven anion vacancies' levels were 0.6 eV from measured ones on average; formation energies were 0.5 eV off for Schottky and Frenkel pairs, nearly all in halides, and a like calculation of neutral oxygen vacancies was 0.8 eV off."}, "notes": ["Aligned by the mean electrostatic potential, HSE06's valence-band top lies 0.45 eV below r²SCAN's, and its conduction-band bottom 0.03 eV below r²SCAN's, whose gap is 0.79 eV with the supercell's settings. Unless it is said below, a deep level stays put while those edges move, so its depth changes by that edge's shift.", "The remaining notes are on the crystal's structure and ground state.", "r²SCAN puts Cu's and Ag's filled d levels too high, so such a compound's gap is typically 0.6 to 1.1 eV too narrow, and can close."], "caution": "Some of these results are doubtful; see the notes after them.", "values": {"host_band_gap_eV": 1.21, "stable_charges": [1, 0], "further_charges_may_be_stable": true, "transition_levels": [{"charges": "+1/0", "above_valence_band_eV": 0.35, "below_conduction_band_eV": 0.86}], "formation_energy_with_fermi_level_at_valence_band_top_eV": {"+2": 1.98, "+1": 1.14, "0": 1.49}, "formation_energy_with_fermi_level_in_mid_gap_eV": 1.49, "growth_for_these_energies": {"favours_the_defect": "most", "chemical_potentials_from_elements_at_0_K_eV": {"S": -0.61}, "in_equilibrium_with": ["elemental Ag", "solid K₂Ag₄S₃ from the Materials Project"]}, "opposite_growth": {"chemical_potentials_from_elements_at_0_K_eV": {"S": 0.0}, "in_equilibrium_with": ["elemental S"], "adds_to_formation_energy_eV": 0.61}, "unpaired_electrons": {"+1": 1, "0": 0}, "capture_of_a_carrier": {"charge_before": 1, "captures": "electron", "zero_phonon_line_eV": 0.86, "relaxation_energy_eV": 0.27, "mean_phonon_energy_meV": 17, "huang_rhys_factor": 16.0, "classical_barrier_to_nonradiative_capture_eV": 0.32, "emission_peak_if_radiative_eV": 0.59, "emission_width_at_300_K_eV": 0.28}}, "structure": {"cell": {"a": 13.358, "c": 7.929}, "sites": [["K", "2a", 0, 0, 0], ["K", "4f", "1/3", "2/3", 0.0006], ["Ag", "6g", 0.475, 0, 0], ["Ag", "6h", 0.3085, 0.0036, 0.25], ["Ag", "6h", 0.3574, 0.3579, 0.25], ["Ag", "12i", 0.1541, 0.8208, 0.0004], ["S", "6h", 0.0895, 0.8728, 0.25], ["S", "6h", 0.1167, 0.5397, 0.25], ["S", "6h", 0.449, 0.2239, 0.25]], "relaxed_in": "r²SCAN", "starting_structure": "a measured one from the Crystallography Open Database"}, "ground_state": {"method": "r²SCAN", "program": "our DFT code", "energy_above_hull_meV_per_atom": 0, "magnetic_order": "none"}, "notes_on_the_results": {"notes": ["Charges from +2 to 0 were calculated, in a supercell of 108 atoms whose images lie 13.4 Å apart. There, at one mean-value k-point, away from Γ, VASP relaxed eight defect structures with PBEsol, and then, with r²SCAN, the best at each charge that the defect held. A relaxation stops, often at its first step in the second functional, once it is predicted to gain under 4 meV more in the first or 8 meV in the second, and that gain is counted. One that runs out of steps may have up to 50 meV left. The size correction (after Kumagai and Oba) uses a static permittivity of 8.8 to 10.4 by axis. Of three sites it is on the one that is lowest at a charge of +2, by 0.01 and 0.02 eV in PBEsol. Its other charges were started only there, and on another site its levels may differ.", "At a charge of +1, with one unpaired electron and 56% of the atoms' spin on two S and four Ag, its 4 nearest Ag (at first 2.40 to 2.69 Å away) move by up to 0.2 Å outwards and 0.3 Å inwards. At a charge of 0, its 4 nearest Ag (at first 2.40 to 2.69 Å away) move by up to 0.1 Å outwards and 0.4 Å inwards.", "At a charge of +1 the defect can capture an electron from the conduction-band bottom, which frees 0.86 eV. The atoms then move, by 5.3 amu^½ Å in mass-weighted distance, and give 0.27 eV to phonons, so the emission peaks at 0.59 eV. Of that relaxation, 0.08 eV is the correction for the cell's size, mostly for the ions' polarisation beyond it. The motion and its forces are only those within the cell. By the forces that set off that motion, the phonons' mean energy is 17 meV, and so the Huang–Rhys factor is 16. That makes the band 0.16 eV wide at half its height in the cold, and 0.28 eV at 300 K. The two states' parabolas cross 0.32 eV up, which is the classical barrier to capture without light. Any error in HSE06's gap passes into these energies. Stiff modes rule the phonons' mean energy, so the Huang–Rhys factor is a lower bound. In our tests in GaN, this method's emission peaks were 0.15 to 0.9 eV too low.", "No run was made at a negative charge, since the search stops where PBEsol shows no level of the defect's own for more electrons, so such a state isn't ruled out.", "At a charge of +2, where it isn't stable, the last carriers may be the band's own, which only so small a cell holds near the defect. The level (+1/0) lies inside r²SCAN's own valence band, and would leave the gap if it moved with that edge to HSE06's."]}, "run_times": {"this_property": ["Our DFT code, r²SCAN single point (54 atoms, 12 k-points): 67 s on 4 vCPUs (Intel Xeon).", "Our DFT code, HSE06 single point, 2 runs (54 atoms, 12 k-points): 7.3 to 8.2 min each on 32 vCPUs (Intel Xeon).", "Our DFT code, r²SCAN single point with band energies (54 atoms, 36 k-points, bands at 4 k-points): 53 s on 16 vCPUs (Intel Xeon).", "Our DFT code, r²SCAN DFPT Γ-point phonons, permittivity and Born charges with their ground state (54 atoms, 36 k-points, 96-point k-mesh for the density and further k-points of its own for the field's response): 31 min on 16 vCPUs (Intel Xeon).", "pydefect, finite-size charge corrections, 9 runs: 2 to 3 s each on 4 vCPUs, summing to 26 s.", "Its runs, timed or not, include those on the perfect crystal, and any on an element, but not those behind its hull of competing phases."]}}